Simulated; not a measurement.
{"formula": "C12H12AgCuN3O7", "space_group": "P-1", "property": "Bader charges", "method": {"name": "r²SCAN+rVV10, with Bader's analysis of the density", "program": "our DFT code", "known_error": "In our tests on over 100 crystals, our DFT code's and VASP's mean charges of an element differed by 0.01 e in the median, and by about 0.3 e at most, in perchlorates, where our DFT code's match a calculation with all the electrons."}, "notes": ["Sites are numbered by element in the order of the structure's list, and are given only where an element's atoms differ by 0.05 e or more.", "A Bader charge is not an oxidation state: in a salt it's usually smaller, and in an alloy it also counts how the atoms share the space.", "Our own script averages the atoms' charges, and gives any maximum of the density on a bond between two like atoms of a non-metal or metalloid to those atoms.", "The remaining notes are on the crystal's structure and ground state.", "Without a U, the gap in r²SCAN+rVV10 of a compound with moments on an open d shell can be several times too narrow.", "r²SCAN+rVV10 can choose the wrong magnetic order, or give one to a crystal that really has none."], "caution": "The crystal's structure or ground state is in some doubt; see the notes after the results.", "structure": {"cell": {"a": 7.651, "b": 8.145, "c": 13.369, "alpha": 90.1, "beta": 99.33, "gamma": 116.65}, "sites": [["Ag", "2i", 0.0831, 0.0984, 0.3184], ["Cu", "2i", 0.1, 0.5553, 0.8338], ["C", "2i", 0.0734, 0.6703, 0.354], ["C", "2i", 0.0814, 0.879, 0.1161], ["C", "2i", 0.0849, 0.7794, 0.0314], ["C", "2i", 0.0911, 0.3051, 0.0447], ["C", "2i", 0.1186, 0.3556, 0.6323], ["C", "2i", 0.1354, 0.29, 0.5391], ["C", "2i", 0.2507, 0.7753, 0.4354], ["C", "2i", 0.2641, 0.7651, 0.0293], ["C", "2i", 0.2724, 0.2907, 0.0287], ["C", "2i", 0.2943, 0.4369, 0.7091], ["C", "2i", 0.432, 0.8536, 0.1173], ["C", "2i", 0.4862, 0.4599, 0.6837], ["O", "2i", 0.1022, 0.6063, 0.276], ["O", "2i", 0.1041, 0.3977, 0.1232], ["O", "2i", 0.1763, 0.8027, 0.7464], ["O", "2i", 0.2874, 0.6817, 0.9576], ["O", "2i", 0.2948, 0.4896, 0.7976], ["O", "2i", 0.2984, 0.0191, 0.647], ["O", "2i", 0.4366, 0.8391, 0.6838], ["N", "2i", 0.0845, 0.9649, 0.1861], ["N", "2i", 0.151, 0.2371, 0.4621], ["N", "2i", 0.3074, 0.8873, 0.6914], ["H", "2i", 0.2348, 0.8777, 0.4805], ["H", "2i", 0.235, 0.1521, -0.0013], ["H", "2i", 0.2705, 0.6783, 0.4872], ["H", "2i", 0.3377, 0.3841, 0.9714], ["H", "2i", 0.3837, 0.8423, 0.4017], ["H", "2i", 0.3814, 0.33, 0.0987], ["H", "2i", 0.3805, 0.8056, 0.1884], ["H", "2i", 0.3978, 0.4931, 0.2489], ["H", "2i", 0.4703, 0.3317, 0.649], ["H", "2i", 0.4473, 0.1782, 0.8911], ["H", "2i", 0.4859, 1.0032, 0.1222], ["H", "2i", 0.4706, 0.4368, 0.3718]], "relaxed_in": "r²SCAN+rVV10", "starting_structure": "a measured one from the Crystallography Open Database"}, "values": {"mean_charges_e": {"Ag": 0.74, "Cu": 1.26, "C": 0.45, "O": -0.93, "N": -0.6, "H": 0.08}, "charges_of_unlike_sites_e": {"C1": 0.89, "C2": 0.91, "C3": 0.07, "C4": 0.91, "C5": 0.09, "C6": 0.92, "C7": -0.06, "C8": 0.91, "C9": -0.05, "C10": 0.91, "C11": -0.06, "C12": -0.06, "O1": -1.18, "O2": -1.19, "O3": -0.64, "O4": -1.19, "O5": -1.19, "O6": -0.57, "O7": -0.53, "N1": -1.34, "N2": -1.35, "N3": 0.88, "H1": 0.08, "H2": 0.04, "H3": 0.06, "H4": 0.09, "H5": 0.1, "H6": 0.1, "H7": 0.1, "H8": 0.08, "H9": 0.09, "H10": 0.06, "H11": 0.08, "H12": 0.07}, "mean_basin_volumes_Å3": {"Ag": 22.8, "Cu": 9.9, "C": 8.8, "O": 15.0, "N": 15.1, "H": 6.1}}, "ground_state": {"method": "r²SCAN+rVV10", "program": "our DFT code", "energy_above_hull_meV_per_atom": 371, "magnetic_order": "ferromagnetic", "kind_of_order_is_decided_in_this_method": false}, "notes_on_the_results": {"notes": ["The remaining notes are on the crystal's structure and ground state.", "Its volume ends 5% smaller than in the measured structure from which it began. The calculation leaves out thermal and zero-point expansion.", "The magnetic order is undecided, since the lowest states are too close to rank with confidence."]}, "run_times": {"this_property": ["Our DFT code, r²SCAN+rVV10 single point with Bader charges (72 atoms, 60 k-points, spin-polarised): 3.5 min on 16 vCPUs (AMD EPYC)."]}}